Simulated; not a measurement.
{"formula": "Eu3WO6Cl3", "space_group": "P6_3/m", "property": "relaxed structure and formation energy", "method": {"name": "r²SCAN", "program": "dft", "known_error": "On oxides and halides in our tests, it missed measured formation enthalpies by 0.07 eV per atom and volumes by 1% on average. Its competing phases and elements may have used any of our builds. Put on one zero, their energies agreed within 0.13 meV per atom in nine of ten, but about one magnetic run in fifty ended in another state."}, "notes": ["A learned potential took the relaxation's first steps, and DFT finished it. No distortion of lower symmetry was looked for, except any that an order of spins or orbitals brings, so the crystal may be unstable against one.", "The values with spin–orbit coupling rest on a further run, with no atom moved and the spins started along c. All the others leave it out.", "The hull is built from a list of measured and predicted phases of these elements, in the same method. Most of those were relaxed by a learned potential and then loosely by DFT, which in a few left the potential's cell as it was.", "In our tests the cohesive energies of 22 transition metals missed by 0.4 eV per atom on average, and a compound carries its elements' errors in proportion.", "Our list of phases has no other structure of this formula, so none was compared.", "The relaxed crystal is itself among the listed phases, one from the Materials Project.", "r²SCAN puts Eu's filled 4f levels too high, which narrows the gap of a compound of divalent Eu or closes it, and its volume can be 5% too small. It also binds trivalent Eu too weakly, by about 0.6 eV for each Eu atom beyond its usual error, in our test against measurement.", "Beside the open 4f shell of trivalent Ce, Eu or Yb, the gap in r²SCAN usually opens at the 4f levels, and was 4 to 8 times too narrow in our tests on five oxides.", "r²SCAN can choose the wrong magnetic order, or give one to a crystal that really has none."], "caution": "Some of these results are doubtful; see the notes after them.", "values": {"formation_energy_eV_per_atom": -2.773, "energy_above_hull_meV_per_atom": 0, "cohesive_energy_eV_per_atom": 5.5, "band_gap_eV": 0.48, "gap_is_direct": false, "least_direct_gap_eV": 0.53, "density_g_per_cm3": 7.21, "volume_Å3_per_atom": 14.93, "magnetic_order": "antiferromagnetic", "kind_of_order_is_decided_in_this_method": true, "net_moment_μB_per_formula_unit": 0.0, "formation_energy_with_spin_orbit_eV_per_atom": -2.783, "band_gap_with_spin_orbit_eV": 0.5, "dimensions_of_bonding": 3, "is_polar": false, "nearest_neighbours_Å": {"W–O": 1.92, "Eu–O": 2.36, "Eu–Cl": 2.91}, "neighbours": {"Eu": "6 O (2 at 2.36, 2 at 2.48 and 2 at 2.59 Å) and 4 Cl (1 at 2.91, 2 at 2.97 and 1 at 3.00 Å)", "W": "6 O at 1.92 Å [WO₆ trigonal prism]", "O": "1 W at 1.92 Å and 3 Eu (1 at 2.36, 1 at 2.48 and 1 at 2.59 Å)", "Cl": "4 Eu (1 at 2.91, 2 at 2.97 and 1 at 3.00 Å)"}, "shortest_distances_of_other_pairs_Å": {"Eu–W": 3.52, "Eu–Eu": 3.98}, "lowest_mixture_of_other_formulas": [{"formula": "Eu2WO6", "space_group": "P2/c", "share_of_atoms": 0.593, "formation_energy_eV_per_atom": -2.924, "structure_is_by_analogy": true}, {"formula": "Eu2Cl5", "space_group": "C2/c", "share_of_atoms": 0.308, "formation_energy_eV_per_atom": -2.617, "structure_is_by_analogy": true}, {"formula": "EuWO4Cl", "space_group": "P-1", "share_of_atoms": 0.077, "formation_energy_eV_per_atom": -2.59, "structure_is_by_analogy": true}, {"formula": "O2", "space_group": "C2/m", "share_of_atoms": 0.022, "formation_energy_eV_per_atom": -0.028, "structure_is_from": "the Materials Project"}], "energy_above_that_mixture_meV_per_atom": -33}, "structure": {"cell": {"a": 9.202, "c": 5.292}, "sites": [["Eu", "6h", 0.4051, 0.0915, 0.25], ["W", "2c", "1/3", "2/3", 0.25], ["O", "12i", 0.1601, 0.5235, 0.017], ["Cl", "6h", 0.0496, 0.8076, 0.25]], "relaxed_in": "r²SCAN", "before_relaxation": {"source": "a calculated one from the Materials Project", "space_group": "P6_3/m", "cell": {"a": 9.41, "c": 5.353}, "sites": [["Eu", "6h", 0.4028, 0.0898, 0.25], ["W", "2c", "1/3", "2/3", 0.25], ["O", "12i", 0.1602, 0.5249, 0.0174], ["Cl", "6h", 0.0494, 0.8076, 0.25]]}}, "notes_on_the_results": {"notes": ["Through its 6 O and 4 Cl, Eu shares faces with 4 Eu, edges with 4 Eu and 3 W, and corners with 4 Eu. Through its 6 O, W shares edges with 9 Eu.", "The formation energy is relative to distorted bcc Eu (antiferromagnetic in r²SCAN), bcc W, O₂ molecules and Cl₂ molecules.", "Its Eu has a moment of about 6 μB, which marks it as trivalent, or nearly so. The real trivalent ion has no moment in its ground state, since its orbital moment, which is left out here, cancels its spin. r²SCAN also puts its one empty majority-spin 4f level at or just above the Fermi level, which closes any real gap or makes it far too narrow.", "The band gap is indirect, from Γ to L. The least direct gap lies at L."]}, "run_times": {"relaxation_and_ground_state": ["The learned potential PET-OMat, first guess at the structure, which DFT may not use (26 atoms): 10 s on 4 vCPUs (Intel Xeon).", "r²SCAN single point, 3 runs (26 atoms, 45 k-points, spin-polarised): from 44 s to 63 s (light settings) on 4 vCPUs (Intel Xeon), summing to 2.5 min.", "r²SCAN single point, 18 runs (spin-polarised): from 12 s (26 atoms, 54 k-points, light settings) to 2.9 min (52 atoms, 48 k-points, light settings) on 16 vCPUs (Intel Xeon), summing to 13 min.", "r²SCAN relaxation (26 atoms, 54 k-points, spin-polarised, 6 steps): 28 s on 16 vCPUs (Intel Xeon).", "r²SCAN single point with band energies, 3 runs (26 atoms, spin-polarised): from 26 s (45 k-points, bands at 13 k-points) to 91 s (112 k-points, bands at 121 k-points) on 16 vCPUs (Intel Xeon), summing to 3.1 min.", "r²SCAN+SOC single point with band energies (26 atoms, 45 k-points, bands at 13 k-points): 1.9 min on 16 vCPUs (Intel Xeon).", "Together these used 5.2 vCPU-hours."]}}